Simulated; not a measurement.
{"formula": "SnGeOF2", "space_group": "C2/m", "property": "band gap", "method": {"name": "HSE06, without phonons or spin–orbit coupling, but for the values that name the coupling", "program": "dft", "known_error": "In our tests on 31 oxides and halides of Zn, Cd, Ga, In, Ge, Sn or Sb, HSE06's gap was nearly always narrower than the measured one, by 0.55 eV on average."}, "notes": ["HSE06's band edges were sought on its k-mesh, at points where the ground state's bands lie at or near their edges, and where its own levels pointed to a narrower gap. So a place that symmetry doesn't fix is usually taken from those bands, and is only rough.", "The change that spin–orbit coupling makes to the gap is from HSE06 made self-consistent with it.", "Coordinates of k are in the reciprocal axes of the conventional cell."], "values": {"band_gap_eV": 3.72, "gap_type": "indirect", "valence_top_at": "near k = (0, 0.3, 0)", "conduction_bottom_at": "near k = (0.04, 0.72, 0.5)", "least_direct_gap_eV": 3.87, "least_direct_gap_at": "near k = (0, 0.27, 0)", "band_gap_with_spin_orbit_eV": 3.7, "least_direct_gap_with_spin_orbit_eV": 3.85}, "structure": {"cell": {"a": 8.972, "b": 7.93, "c": 4.856, "beta": 99.46}, "sites": [["Sn", "4g", 0, 0.2106, 0], ["Ge", "4i", 0.2717, 0, 0.5016], ["O", "4i", 0.1117, 0, 0.2104], ["F", "8j", 0.1771, 0.1693, 0.6989]], "relaxed_in": "r²SCAN+rVV10", "starting_structure": "a calculated one, made by putting other elements into a structure from the Materials Project or the Crystallography Open Database and relaxing it with the learned potential PET-OMat"}, "ground_state": {"method": "r²SCAN+rVV10", "program": "dft", "energy_above_hull_meV_per_atom": 82, "band_gap_eV": 3.13, "band_gap_with_spin_orbit_eV": 3.11, "magnetic_order": "none"}, "run_times": {"this_property": ["HSE06 single point with band energies, 2 runs (10 atoms, bands at 3 k-points): 13 s (30 k-points) and 15 s (32 k-points) on 16 vCPUs (AMD EPYC).", "HSE06+SOC single point with band energies (10 atoms, 30 k-points, bands at 3 k-points): 82 s on 16 vCPUs (AMD EPYC).", "Together these used 29 vCPU-minutes."]}}